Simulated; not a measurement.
{"formula": "Ag2FeSnS4", "space_group": "I-42m", "property": "surface energy and band edges", "of": {"face": "(1 1 2)", "terminations": ["Ag2FeSn, with 2 S at 0.75 Å beneath it as cut", "S, with S at 0.12 Å and 2 S at 0.21 Å beneath it as cut"]}, "method": {"name": "r²SCAN on a slab", "program": "dft"}, "notes": ["The cut breaks 3.6 Ag–S (2.54 Å), 1.8 Fe–S (2.32 Å) and 1.8 Sn–S (2.44 Å) bonds per nm², for the two new faces together.", "The slab's two sides differ, so its energy and stress are their means, and any pair of numbers is in the order of the terminations.", "The slab is bare and stoichiometric. A learned potential (PET-OMat) chose its cut.", "The values leave out spin–orbit coupling.", "The remaining notes are on the crystal's structure and ground state.", "r²SCAN can choose the wrong magnetic order, or give one to a crystal that really has none."], "caution": "Some of these results are doubtful; see the notes after them.", "values": {"mean_surface_energy_J_per_m2": null, "ionisation_energy_eV": null, "electron_affinity_eV": null}, "structure": {"cell": {"a": 5.542, "c": 11.906}, "sites": [["Ag", "4d", 0, 0.5, 0.25], ["Fe", "2a", 0, 0, 0], ["Sn", "2b", 0, 0, 0.5], ["S", "8i", 0.2407, 0.2407, 0.1139]], "relaxed_in": "r²SCAN", "starting_structure": "a calculated one from the Materials Project", "slab": {"atoms": 96, "thickness_A": 19.6, "surface_cell": {"a": 10.59, "b": 10.59, "gamma": 84.6}}}, "ground_state": {"method": "r²SCAN", "program": "dft", "energy_above_hull_meV_per_atom": 26, "magnetic_order": "antiferromagnetic"}, "notes_on_the_results": {"notes": ["As cut, the slab has an electric field inside, from a polar cut or from charge that passes between its sides, and it wasn't relaxed. Another termination of this face needn't have one. Such a field tilts a slab's levels, and makes its energy depend on its thickness. So its figures are unreliable, and none is given as a value.", "The remaining notes are on the crystal's structure and ground state.", "Without a U, the gap in r²SCAN of a compound with moments on an open d shell can be several times too narrow."], "on_the_method": {"known_error": "None applies, since it gives no value."}}, "run_times": {"this_property": ["The learned potential PET-OMat, first guess at the structure, which DFT may not use (16 atoms): 7 s on 4 vCPUs (Intel Xeon).", "The learned potential PET-OMat, screening and relaxations of candidate slabs, 3 runs (at most 96 atoms): from 1.8 min (1 face) to 7.2 min (13 faces) on 16 vCPUs, summing to 11 min.", "r²SCAN relaxation in a fixed cell, 10 runs (spin-polarised, cell with vacuum): from 41 s (32 atoms, 8 k-points, 5 steps) to 9.6 min (64 atoms, 16 k-points, 6 steps) on 16 vCPUs (AMD EPYC), summing to 38 min.", "r²SCAN relaxation in a fixed cell (96 atoms, 16 k-points, spin-polarised, cell with vacuum, 10 steps): 12 min on 32 vCPUs (AMD EPYC).", "r²SCAN single point, 23 runs (spin-polarised): from 16 s (16 atoms, 108 k-points) to 41 min (80 atoms, 40 k-points, cell with vacuum) on 16 vCPUs, summing to 1.9 h.", "r²SCAN single point, 2 runs (96 atoms, 36 k-points, spin-polarised, cell with vacuum): 14 to 28 min each on 32 vCPUs (Intel Xeon).", "r²SCAN single point with band energies, 5 runs (spin-polarised): from 15 s (16 atoms, 64 k-points, bands at 1 k-point) to 8.6 min (80 atoms, 12 k-points, bands at 17 k-points, cell with vacuum) on 16 vCPUs (AMD EPYC), summing to 20 min.", "r²SCAN single point with band energies (16 atoms, 25 k-points, bands at 1 k-point, spin-polarised): 23 s on 4 vCPUs (AMD EPYC).", "HSE06 single point with band energies (16 atoms, 25 k-points, bands at 5 k-points, spin-polarised): 76 s on 16 vCPUs (AMD EPYC).", "HSE06 single point, 3 runs (6 k-points, spin-polarised, cell with vacuum): from 3.8 min (32 atoms) to 12 min (48 atoms) on 16 vCPUs (AMD EPYC), summing to 20 min.", "Together these used 84 vCPU-hours.", "These runs were for 6 cuts of its faces together."]}}